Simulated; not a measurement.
{"formula": "CsK2CdCl5", "space_group": "Immm", "property": "orbital make-up of the electronic states", "method": {"name": "r²SCAN+rVV10, with Löwdin's projections of the states", "program": "our DFT code", "known_error": "In our tests on 61 crystals, our DFT code and VASP agreed within 0.05 eV on a centre and 1 point on a share nine times in ten, but another choice of orbitals often changes a share by 10 to 60% of itself, and typically moves a centre by 0.1 eV, or by 0.3 for an early metal's d and 0.7 for a metal's p."}, "notes": ["Our DFT code projects the states on free atoms' orbitals, made orthogonal by Löwdin's method, and our own script averages over energy, so counts and shares are approximate.", "A shell's centre is the mean energy of the middle 80% of its filled states, over all its element's atoms, and its marks are the means around their 10% and 90% points. Its count includes its share of the bonds, so a formally empty shell has one too.", "In our tests against measurement (in arXiv:1505.05245 and arXiv:2007.11150), r²SCAN put the d states of Zn and Cd 1.6 to 3.2 eV too high.", "Energies are from the valence-band top, and states are counted down to −17 eV. A shell may have gaps between its marks, so its centre is a mean and needn't be a level. Weight in a distant band can pull a mark far out, and the centre too.", "The shares of the highest filled and the lowest empty state are means over any states that are degenerate with them. Those within 0.3 eV can differ, since a flatter band nearby can outweigh that state.", "The empty d shell of Cs isn't projected on, so the other atoms' shares take in part of that weight.", "These states are calculated without spin–orbit coupling, which would split Cs 5p.", "The remaining notes are on the crystal's structure and ground state.", "The gap of a halide in r²SCAN+rVV10 is typically 25 to 35% too narrow, by our tests."], "caution": "Some of these results are doubtful; see the notes after them.", "structure": {"cell": {"a": 5.079, "b": 7.429, "c": 14.717}, "sites": [["Cs", "2a", 0, 0, 0], ["K", "4j", 0.5, 0, 0.2932], ["Cd", "2c", 0.5, 0.5, 0], ["Cl", "2d", 0.5, 0, 0.5], ["Cl", "8l", 0, 0.2429, 0.3694]], "relaxed_in": "r²SCAN+rVV10", "starting_structure": "a calculated one from the Alexandria database"}, "values": {"filled_shells": {"Cs 5p": {"electrons_per_atom": 6.0, "centre_eV": -6.19, "lower_mark_eV": -6.3, "upper_mark_eV": -6.1}, "K 3p": {"electrons_per_atom": 6.0, "centre_eV": -11.42, "lower_mark_eV": -11.5, "upper_mark_eV": -11.3}, "Cd 4d": {"electrons_per_atom": 10.0, "centre_eV": -6.47, "lower_mark_eV": -6.8, "upper_mark_eV": -5.8}, "Cl 3p": {"electrons_per_atom": 5.8, "centre_eV": -1.06, "lower_mark_eV": -2.6, "upper_mark_eV": -0.3}}, "shares_within_0.3_eV_of_the_valence_band_top_percent": {"Cl 3p": 95, "Cd 4d": 4, "the rest": 1}, "shares_within_0.3_eV_of_the_conduction_band_bottom_percent": {"Cl 3p": 15, "the rest": 85}, "shares_of_the_highest_filled_state_percent": {"Cl 3p": 96, "Cd 4d": 3, "the rest": 1}, "shares_of_the_lowest_empty_state_percent": {"Cl 3p": 11, "the rest": 89}}, "ground_state": {"method": "r²SCAN+rVV10", "program": "our DFT code", "energy_above_hull_meV_per_atom": 19, "magnetic_order": "none"}, "notes_on_the_results": {"notes": ["The highest energy at which Cs 5p holds most of the states is −6.07 eV, and the next band begins 2.15 eV above that. The highest energy at which K 3p holds most of the states is −11.32 eV, and the next band begins 4.15 eV above that.", "The rest of the states lies in shells that aren't named, such as most elements' outer s, or in no orbital, as between the atoms. At the conduction-band bottom it is so large that the named shells are a poor description. Most metals' empty p shells aren't projected on, so their neighbours' counts and shares take in part of that weight."]}, "run_times": {"this_property": ["Our DFT code, r²SCAN+rVV10 single point with density of states (9 atoms, 5×5×5 k-mesh, 12×12×12 k-mesh for the density of states): 54 s on 16 vCPUs (Intel Xeon)."]}}